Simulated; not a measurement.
{"formula": "Li4CoPoO6", "space_group": "C2", "property": "altermagnetism and spin splitting", "method": {"name": "r²SCAN+U (U = 2.3 eV on Co)", "program": "dft", "known_error": "Its classing of a given order agreed with a second analysis for all 137 antiferromagnets in our tests, so it is as sure as the calculated order and structure."}, "notes": ["The values leave out spin–orbit coupling.", "The remaining notes are on the crystal's structure and ground state.", "Nearly all the compounds of Po from which the hull is built are copies of like elements' compounds, so a missing competing phase is likelier than usual.", "In our tests on oxides, the gap in r²SCAN with a U missed measured ones by 0.5 eV on average, and was about as often too wide as too narrow.", "r²SCAN+U can choose the wrong magnetic order, or give one to a crystal that really has none."], "values": {"is_altermagnet": false, "largest_spin_moment_within_a_sphere_μB": 2.62}, "structure": {"cell": {"a": 5.264, "b": 9.125, "c": 5.201, "beta": 109.86}, "sites": [["Li", "2a", 0, 0, 0], ["Li", "2a", 0, 0.3277, 0], ["Li", "2a", 0, 0.6483, 0], ["Li", "2b", 0, 0.4902, 0.5], ["Co", "2b", 0, 0.1577, 0.5], ["Po", "2b", 0, 0.8249, 0.5], ["O", "4c", 0.2313, 0.9868, 0.7425], ["O", "4c", 0.2448, 0.6662, 0.7391], ["O", "4c", 0.2419, 0.8211, 0.2662]], "relaxed_in": "r²SCAN+U (U = 2.3 eV on Co)", "starting_structure": "a guess, made by putting other elements into another crystal's structure, with its cell estimated from like compounds, by learned potentials and a fit to DFT's volumes"}, "ground_state": {"method": "r²SCAN+U", "program": "dft", "energy_above_hull_meV_per_atom": 41, "magnetic_order": "antiferromagnetic"}, "notes_on_the_results": {"notes": ["In the calculated order, spins are opposed in all of the Co–Co pairs at 5.20 Å and in 2/3 at 5.27 Å. The real crystal's pattern can be another.", "It isn't an altermagnet, since a translation takes one spin's atoms to the other's, which makes the two spins' bands the same at every k-point. None of the orders that were searched is one."]}}